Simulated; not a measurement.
{"material": "amorphous Ta₇₂W₂₈ oxide", "nominal_atomic_percent": {"O": 72.53, "Ta": 19.78, "W": 7.69}, "how_its_cells_were_made": "The learned potential PET-MAD-S 1.6 cooled 6 melts of about 101 atoms (starting temperature 4200 to 4500 K) at 91 to 98 K/ps, with its pressure corrected to DFT's, to 45% of their starting temperature, and then to 300 K in a few ps. VASP, in r²SCAN+rVV10 without spin, then relaxed each glass's atoms and volume at 0 K. Springs kept the hot anions from pairing. So fast a quench leaves more disorder than a real glass has, and the composition may really crystallise or unmix.", "cell": "Number 5 of 6. One cell's values scatter about the glass's.", "atoms_in_the_cell": {"O": 74, "Ta": 20, "W": 8}, "structure": {"method": "A learned potential's quench, last relaxed in r²SCAN+rVV10 by our DFT code.", "cubic_cell_side_angstrom": 11.52, "positions_angstrom": {"O": [[0.14, 1.28, 6.21], [2.89, 0.61, 10.51], [5.28, 9.34, 0.88], [0.34, 7.9, 9.33], [1.14, 5.82, 7.97], [2.26, 0.32, 7.11], [4.03, 5.77, 8.91], [10.68, 4.67, 9.33], [9.8, 5.88, 7.05], [6.25, 2.58, 5.51], [5.18, 9.56, 6.51], [0.79, 0.03, 0.9], [4.17, 2.19, 7.01], [1.82, 3.35, 7.5], [7.9, 5.44, 5.84], [1.24, 5.49, 3.24], [2.12, 8.42, 2.83], [5.46, 3.2, 0.2], [9.19, 4.12, 11.42], [7.48, 0.97, 3.48], [9.84, 1.24, 9.24], [11.0, 7.43, 2.98], [3.34, 2.06, 1.09], [10.59, 10.48, 4.98], [2.74, 1.98, 4.7], [9.0, 7.99, 1.06], [10.7, 4.98, 4.66], [1.71, 10.86, 4.63], [4.44, 7.08, 2.01], [10.73, 3.5, 2.22], [1.34, 1.73, 2.7], [8.9, 0.7, 5.84], [1.44, 4.87, 10.45], [7.58, 3.14, 2.0], [0.22, 2.59, 0.0], [2.7, 9.47, 0.35], [7.72, 1.93, 10.95], [8.05, 2.26, 7.7], [7.63, 9.09, 7.44], [9.96, 8.15, 7.65], [9.09, 9.83, 2.95], [5.31, 0.31, 11.26], [5.11, 9.8, 9.22], [6.83, 5.57, 0.97], [3.32, 3.19, 9.74], [6.97, 8.36, 10.41], [3.39, 6.72, 4.73], [11.27, 5.73, 0.81], [4.9, 1.98, 3.19], [7.36, 10.19, 4.79], [6.7, 4.74, 10.06], [0.82, 7.45, 5.4], [4.64, 9.32, 3.64], [9.09, 7.85, 5.0], [0.92, 9.56, 7.07], [7.01, 7.73, 3.19], [6.23, 0.28, 7.0], [5.91, 4.21, 7.49], [7.86, 10.48, 0.14], [9.75, 9.88, 9.99], [10.22, 3.26, 6.83], [10.18, 0.93, 3.14], [5.57, 1.97, 9.18], [6.98, 6.69, 8.15], [8.52, 3.28, 4.53], [9.49, 6.94, 9.95], [9.01, 5.9, 2.8], [9.92, 0.78, 0.52], [10.48, 11.05, 7.57], [0.82, 10.46, 9.77], [7.31, 11.08, 9.28], [3.39, 11.19, 2.36], [6.01, 4.66, 3.5], [6.56, 7.43, 5.74]], "Ta": [[8.36, 7.28, 6.58], [4.46, 2.01, 10.72], [9.85, 1.38, 7.29], [7.39, 3.69, 0.27], [11.2, 1.7, 1.74], [10.92, 6.4, 8.54], [6.64, 2.67, 3.68], [2.37, 4.66, 8.91], [8.91, 11.36, 4.08], [3.79, 8.91, 2.03], [10.85, 5.4, 2.65], [6.12, 10.17, 10.96], [6.09, 6.2, 2.49], [9.19, 7.92, 3.01], [8.8, 0.46, 10.63], [6.25, 2.16, 7.38], [11.11, 9.46, 8.49], [11.08, 4.29, 11.13], [8.77, 8.4, 10.81], [6.03, 8.97, 4.88]], "W": [[5.86, 5.46, 8.71], [6.31, 10.2, 7.89], [1.82, 10.89, 11.17], [0.54, 10.94, 5.88], [9.37, 4.36, 5.64], [1.82, 7.04, 4.07], [2.52, 1.95, 6.5], [3.19, 1.38, 2.71]]}}, "density": {"method": "The volume that VASP's r²SCAN+rVV10 gave after the learned potential's quench.", "known_error": "It was 4% from the measured density (root mean square) in 45 oxide glasses and dense films.", "g_per_cm3": 6.81}, "thermal_conductivity": {"method": "Calculated by the harmonic theory of Allen and Feldman, in r²SCAN+rVV10 without spin, by our plane-wave PAW DFT code. That relaxed the cell's atoms again at its volume, to 0.003 eV/Å, and found its force constants by perturbation theory, at 500 eV and Γ. They were interpolated to 4×4×4 wavevectors, with the long-ranged forces of the Born charges. A mode's diffusivity sums its couplings to the others by the heat flux, and we gave that sum's delta function a Gaussian's standard deviation of 1 meV, which is four spacings of the lower half of the modes. The modes have Bose–Einstein statistics, and the structure is frozen at every temperature. Anharmonicity, the long free paths of sound waves, any electrons' heat and a film's interfaces are left out.", "known_error": "It usually reads low, and it failed its check on films. For about 55 bulk oxide glasses at room temperature, it gave a median 0.8 of the measured value, and 0.65 to 1.1 for eight in ten. About a quarter of those were measured as diffusivities, which we multiplied by our own heat capacities. For 19 oxide and nitride films the median was 0.8 too, but that range was 0.5 to 1.6, and it predicted the changes between one laboratory's films no better than assuming none. In–Zn and In–Ga–Zn oxides read 0.45 to 0.75, and no oxide of Hf or Zr could be checked. Other temperatures are nearly unchecked, and the cold values can be much lower still, as Si₃N₄'s was at 100 K.", "at_300_k_w_per_m_k": 0.608, "along_x_y_and_z_at_300_k_w_per_m_k": [0.624, 0.571, 0.63], "by_temperature_w_per_m_k": {"100 K": 0.341, "150 K": 0.446, "200 K": 0.518, "250 K": 0.569, "300 K": 0.608, "400 K": 0.661, "500 K": 0.692, "600 K": 0.712}}, "dielectric_response": {"method": "Perturbation theory in r²SCAN+rVV10 by our DFT code, on a shifted 2×2×2 mesh, with the ions' part from the harmonic modes at Γ. One soft mode can dominate that part in a cell.", "known_error": "These weren't themselves checked against measurements. In 356 oxide cells both constants were a median 2% above those of a method in VASP, whose static constant erred by about 25% against measured oxides. That one was 1.6 to 1.8 times too high for five of nine films with much La or Zr, and only 0.4 to 0.6 of the four highest measured constants, those of Nb₂O₅, SrTa₂O₆, LaLuO₃ and a bismuth borate.", "electronic_dielectric_constant": 4.04, "static_dielectric_constant": 19.8, "mean_born_charges_e": {"O": -2.36, "Ta": 6.66, "W": 5.2}}, "run_times": ["r²SCAN+rVV10 relaxation, perturbation theory with a field and Allen–Feldman sums in our DFT code (102 atoms): 589 s on 16 vCPUs (AMD EPYC)."]}